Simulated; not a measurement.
{"formula": "CuMo2O7", "space_group": "P2/c", "property": "orbital make-up of the electronic states", "method": {"name": "r²SCAN+U (U = 3 eV on Cu and 2.7 eV on Mo), with Löwdin's projections of the states", "program": "our DFT code", "known_error": "In our tests on eleven compounds of Cr to Ni, VASP's U, which acts on other orbitals than our DFT code's, gave the d states 1 to 9 points more of the valence edge, in one made the lowest empty state another band's, and moved the d states' centre up by up to 0.4 eV and the anion's p down by up to 0.6 in the five where those were compared, while another choice of orbitals often changes a share by 10 to 60% of itself."}, "notes": ["Our DFT code projects the states on free atoms' orbitals, made orthogonal by Löwdin's method, and our own script averages over energy, so counts and shares are approximate.", "A shell's centre is the mean energy of the middle 80% of its filled states, over all its element's atoms, and its marks are the means around their 10% and 90% points. Its count includes its share of the bonds, so a formally empty shell has one too.", "What a shell has below the lowest energy that is counted, as in the 2s bands of N, O and F, is left out, so its count can be short.", "Energies are from the valence-band top, and states are counted down to −12 eV. A shell may have gaps between its marks, so its centre is a mean and needn't be a level. Weight in a distant band can pull a mark far out, and the centre too.", "The U lowers the filled states of the shell that it acts on and raises the empty ones, so these figures depend on its size.", "The shares of the highest filled and the lowest empty state are means over any states that are degenerate with them. Those within 0.3 eV can differ, since a flatter band nearby can outweigh that state.", "The rest of the states lies in shells that aren't named, such as most elements' outer s, or in no orbital, as between the atoms. Most metals' empty p shells aren't projected on, so their neighbours' counts and shares take in part of that weight.", "The remaining notes are on the crystal's structure and ground state.", "In our tests on ten oxides and oxychlorides of divalent Cu, the gap in r²SCAN with a U missed measured ones by 0.4 eV on average, and was from 1.0 too narrow to 0.4 too wide.", "r²SCAN+U can choose the wrong magnetic order, or give one to a crystal that really has none."], "caution": "The crystal's structure or ground state is in some doubt; see the notes after the results.", "values": {"filled_shells": {"Cu 3d": {"electrons_per_atom": 9.1, "centre_eV": -3.02, "lower_mark_eV": -5.1, "upper_mark_eV": -0.9}, "Mo 4d": {"electrons_per_atom": 3.3, "centre_eV": -3.88, "lower_mark_eV": -5.4, "upper_mark_eV": -2.0}, "O 2p": {"electrons_per_atom": 4.8, "centre_eV": -2.32, "lower_mark_eV": -4.9, "upper_mark_eV": -0.4}}, "shares_within_0.3_eV_of_the_valence_band_top_percent": {"O 2p": 85, "Cu 3d": 11, "Mo 4d": 1, "the rest": 2}, "shares_within_0.3_eV_of_the_conduction_band_bottom_percent": {"Cu 3d": 61, "O 2p": 17, "Mo 4d": 15, "the rest": 7}, "shares_of_the_highest_filled_state_percent": {"O 2p": 80, "Cu 3d": 16, "Mo 4d": 1, "the rest": 2}, "shares_of_the_lowest_empty_state_percent": {"Cu 3d": 56, "Mo 4d": 22, "O 2p": 14, "the rest": 7}}, "structure": {"cell": {"a": 10.937, "b": 7.868, "c": 10.646, "beta": 91.17}, "sites": [["Cu", "2e", 0, 0.0467, 0.25], ["Cu", "4g", 0.3642, 0.4389, 0.9292], ["Mo", "4g", 0.0097, 0.2986, 0.5309], ["Mo", "4g", 0.3306, 0.2501, 0.6413], ["Mo", "4g", 0.3421, 0.204, 0.2082], ["O", "2f", 0.5, 0.1205, 0.25], ["O", "4g", 0.0041, 0.2226, 0.1217], ["O", "4g", 0.0344, 0.1298, 0.8739], ["O", "4g", 0.0953, 0.463, 0.9404], ["O", "4g", 0.171, 0.3067, 0.606], ["O", "4g", 0.2192, 0.0876, 0.2585], ["O", "4g", 0.3147, 0.2836, 0.056], ["O", "4g", 0.3461, 0.3868, 0.3045], ["O", "4g", 0.3631, 0.2614, 0.8028], ["O", "4g", 0.3652, 0.0505, 0.5868], ["O", "4g", 0.4194, 0.3988, 0.558]], "relaxed_in": "r²SCAN+U (U = 3 eV on Cu and 2.7 eV on Mo)", "starting_structure": "a calculated one from the Alexandria database"}, "ground_state": {"method": "r²SCAN+U", "program": "our DFT code", "energy_above_hull_meV_per_atom": 58, "magnetic_order": "antiferromagnetic"}, "notes_on_the_results": {"notes": ["The remaining notes are on the crystal's structure and ground state.", "The electrons with a U may settle in several states, and this is the lowest that a search found in this cell."]}, "run_times": {"this_property": ["Our DFT code, r²SCAN+U single point with density of states (60 atoms, 36 k-points, 210-point k-mesh for the density of states, spin-polarised): 22 min on 16 vCPUs (AMD EPYC)."]}}